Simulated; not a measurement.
{"formula": "ScTa2Fe3", "space_group": "P4/mmm", "property": "orbital make-up of the electronic states", "method": {"name": "r²SCAN, with Löwdin's projections of the states", "program": "our DFT code", "known_error": "In our tests on 61 crystals, our DFT code and VASP agreed within 0.05 eV on a centre and 1 point on a share nine times in ten, but another choice of orbitals often changes a share by 10 to 60% of itself, and typically moves a centre by 0.1 eV, or by 0.3 for an early metal's d and 0.7 for a metal's p."}, "notes": ["Our DFT code projects the states on free atoms' orbitals, made orthogonal by Löwdin's method, and our own script averages over energy, so counts and shares are approximate.", "A shell's centre is the mean energy of the middle 80% of its filled states, over all its element's atoms, and its marks are the means around their 10% and 90% points. Its count includes its share of the bonds, so a formally empty shell has one too.", "Energies are from the Fermi level, and states are counted down to −12 eV, or −17 for Sc 3d and Ta 5d. A shell may have gaps between its marks, so its centre is a mean and needn't be a level. Weight in a distant band can pull a mark far out, and the centre too.", "Densities of states are of both spins, and are converged to about 5%, except beside narrow peaks and in dips. Those at the Fermi level are averaged over about 0.1 eV, so beside a steep edge they take in its tail.", "The rest of the states lies in shells that aren't named, such as most elements' outer s, or in no orbital, as between the atoms. Most metals' empty p shells aren't projected on, so their neighbours' counts and shares take in part of that weight.", "The d shell of Sc is wide enough to take in part of the neighbours' states, so its weight in the filled states and at the Fermi level can be too high.", "These states are calculated without spin–orbit coupling, which would split Ta 5d.", "The remaining notes are on the crystal's structure and ground state.", "r²SCAN puts the magnetic metals Cr, Fe and Co too low in energy beside many of their compounds, so one that has been made can seem unstable, most of all where that element is among its competing phases.", "r²SCAN can give a metal moments that are too large, or that the real one lacks, and can choose the wrong order."], "caution": "The crystal's structure or ground state is in some doubt; see the notes after the results.", "structure": {"cell": {"a": 3.055, "c": 9.435}, "sites": [["Sc", "1a", 0, 0, 0], ["Ta", "2g", 0, 0, 0.3338], ["Fe", "1d", 0.5, 0.5, 0.5], ["Fe", "2h", 0.5, 0.5, 0.1868]], "relaxed_in": "r²SCAN", "starting_structure": "a calculated one from the Alexandria database"}, "values": {"filled_shells": {"Sc 3d": {"electrons_per_atom": 1.9, "centre_eV": -1.81, "lower_mark_eV": -3.7, "upper_mark_eV": -0.7}, "Ta 5d": {"electrons_per_atom": 4.1, "centre_eV": -2.84, "lower_mark_eV": -4.6, "upper_mark_eV": -1.1}, "Fe 3d": {"electrons_per_atom": 6.9, "centre_eV": -1.92, "lower_mark_eV": -3.6, "upper_mark_eV": -0.7}}, "states_at_the_fermi_level_per_eV_per_atom": 0.51, "mean_states_per_eV_per_atom_in_ranges_from_the_fermi_level": {"−1.5 to 0 eV": 1.23, "−0.3 to 0 eV": 0.41, "0 to 0.3 eV": 0.65, "0 to 1.5 eV": 0.7}, "shares_at_the_fermi_level_percent": {"Fe 3d": 41, "Ta 5d": 30, "Sc 3d": 10, "the rest": 20}, "states_at_the_fermi_level_per_eV_per_atom_of_its_element": {"Sc 3d": 0.3, "Ta 5d": 0.45, "Fe 3d": 0.42}}, "ground_state": {"method": "r²SCAN", "program": "our DFT code", "energy_above_hull_meV_per_atom": 75, "magnetic_order": "antiferromagnetic"}, "notes_on_the_results": {"notes": ["Within 1.5 eV of the Fermi level the density of states, per eV and atom and averaged over about 0.1 eV, is highest (2.23) at −1.45 eV. It stays above half of that from −2.68 to −0.58 eV, which reaches beyond those 1.5 eV. Within 1.5 eV of the Fermi level it is lowest (0.40) at −0.20 eV.", "The remaining notes are on the crystal's structure and ground state.", "In its magnetic order, a distortion strains the crystal by up to 1.0%, which is averaged out in the structure that is given."]}, "run_times": {"this_property": ["Our DFT code, r²SCAN single point with density of states (12 atoms, 288 k-points, 1,617-point k-mesh for the density of states, spin-polarised): 1.8 min on 16 vCPUs (AMD EPYC)."]}}